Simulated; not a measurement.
{"title": "Diffusion of Sb through MoSi₂, by Si vacancies", "series": ["Guests in MoSi₂, on the Si site", "Sb in silicides, on a non-metal's site"], "method": "Plane-wave PAW DFT in our DFT code, in a neutral periodic cell of the ideal crystal, of fixed size, at 0 K, with no zero-point energy or spin–orbit coupling. The learned potential PET-OMat-S 1.0 proposed starting structures, and gives none of the values. r²SCAN relaxed them with quicker settings: a 2×2×2 k-mesh, a smearing of 0.2 eV, coarser grids, larger cores for a host's late metals, and plane waves that fade out around 390 eV. r²SCAN's energies are single points at those structures, on a 5×5×5 mesh (interpolated from a coarser one) with that cutoff at 450 eV and a search for lower electronic and magnetic states, and are extrapolated from a smearing of 0.1 eV to none. PBEsol, RPBE and optB86b-vdW gave single points on the coarse mesh, with spin only where r²SCAN has moments and with those structures stretched to each one's own lattice, and take r²SCAN's correction for the mesh.", "search": "The potential found 14 forms and tried 41 paths between them. r²SCAN then made 8 relaxations, screened the saddles that could matter by single points, and made 4 climbing-image elastic bands, from bent starts. No saddle's vibrations were calculated. The search allows one vacancy, within 4.7 Å of the guest, and at most one host atom on a wrong site, so it leaves out clusters of vacancies. This is diffusion through the perfect lattice, while in a real film grain boundaries are often much faster.", "definitions": "The migration barrier is the highest saddle of the lowest path found on which the guest can travel without end, over the defect's lowest form. The pair has to travel as a whole, so the vacancy must also get round the guest, or leave it and come back. A binding energy is positive where the two attract. The activation energies are the highest saddle over the lone guest on its site, with and without the cost of making the vacancy, and hold at low temperature while few guests are paired. But where a vacancy costs less than the binding energy, most guests on these sites are paired in equilibrium, so the one with equilibrium vacancies counts from the pair, and equals the migration barrier. Clusters aren't allowed for. A guest that prefers another sort of site has to pay that difference too. A removed host atom goes to a reservoir at either of two limits. Each is where the host meets that pure element (body-centred cubic Mo; diamond-cubic Si) or, if that comes first, where the other element's vacancies cost nothing. Each method has its own limits, which are named as in r²SCAN. These are outer bounds, which ignore antisites, the host's other compounds and any that the guest would form. A relaxation volume is by how much the defect would swell the crystal at a fixed shape (which the bulk modulus also assumes), and directions are on the conventional cell's three axes.", "known_errors": "Against measurements, the main method's activation energies with equilibrium vacancies, taken at a pure element's chemical potential or midway between the two and not at these records' narrower limits, were 51% off on average (2.25 eV, and at worst 101% too high, for Mo in MoSi₂) for 10 cases in TiC, ZrC, NbC, NiAl, MoSi₂, TiSi₂, CoSi₂ and TiN, and 9 were too high. That misses our mark for the values. The other functionals erred alike. The cell's size and the search's limits explain a part. The rest, which wasn't tested, is probably that real samples are off stoichiometry, and diffuse by clusters of defects or along boundaries. So diffusion in a real film may be many decades faster. The barrier wasn't checked apart from the other terms. In tests, a final mesh 1.6 times as dense moved 9 barriers by 0.01 eV on average (0.4% of their size, and 0.03 eV at most), and 21 vacancies' formation energies by 0.03 eV on average (1.4% of their size, and 0.13 eV at most). Cells of twice the size moved 14 barriers by 0.09 eV on average (3.0% of their size, and 0.39 eV at most), and 12 vacancies' formation energies by 0.07 eV on average (2.3% of their size, and 0.29 eV at most). VASP in our DFT code's place moved 7 barriers by 0.01 eV on average (0.3% of their size, and 0.02 eV at most), and 4 vacancies' formation energies by 0.01 eV on average (0.3% of their size, and 0.02 eV at most). The search can miss a lower path or form. Of 53 routes that a test searched again, twice as hard and with other potentials, 4 ended with a saddle or a resting form over 0.1 eV lower, and 2 with one that much higher, by up to 23% of the barrier. Binding energies are less sure in proportion. The denser mesh moved 7 of them by 0.03 eV on average (9% of their size, and 0.06 eV at most), and the larger cells moved 10 by 0.04 eV (10%, and 0.14 eV at most).", "doubts": ["Some of these results are doubtful; see the notes after them."], "host": {"name": "MoSi₂", "structure": "tetragonal MoSi₂ type", "space_group": "I4/mmm (139)", "r²SCAN lattice constants, Å": [3.202, 3.202, 7.819], "r²SCAN bulk modulus, GPa": 219, "supercell": "192 sites, at least 15.01 Å from their images", "formation energy, eV per atom": {"r²SCAN": -0.47, "PBEsol": -0.6, "RPBE": -0.46, "optB86b-vdW": -0.46}, "r²SCAN mean Bader charges, e": {"Mo": 0.15, "Si": -0.08}, "r²SCAN chemical potentials, in eV from the pure elements'": {"Mo-rich": {"Mo": 0.0, "Si": -0.71}, "Si-rich": {"Mo": -1.41, "Si": 0.0}}}, "values": {"migration barrier, eV": {"r²SCAN": 0.99, "PBEsol": 0.97, "RPBE": 0.9, "optB86b-vdW": 0.9}, "binding energy of the lowest pair, eV": {"r²SCAN": 1.04, "PBEsol": 0.91, "RPBE": 0.9, "optB86b-vdW": 0.91}, "activation energy at a fixed concentration of vacancies, eV": {"r²SCAN": -0.06, "PBEsol": 0.07, "RPBE": 0.0, "optB86b-vdW": -0.01}, "r²SCAN binding energy of a pair 4.11 Å apart, partly with the quicker settings, eV": 0.28, "the path's highest hop that moves the guest": {"in which": "the guest moves 2.13 Å", "its top over the lowest pair, eV": {"r²SCAN": 0.87, "PBEsol": 0.8, "RPBE": 0.74, "optB86b-vdW": 0.77}}, "directions": "That barrier is for travel within the (0 0 1) plane or any equivalent. A vacancy that goes further than 4.7 Å from the guest wasn't tried, and might open more directions at that barrier.", "migration barrier in all three dimensions (an upper bound), eV": {"r²SCAN": 1.96, "PBEsol": 1.81, "RPBE": 1.72, "optB86b-vdW": 1.64}, "agreement": "r²SCAN, PBEsol, RPBE and optB86b-vdW put the migration barrier from 0.90 to 0.99 eV, a spread of 9% of r²SCAN's value."}, "rates": {"about": "Each is log₁₀ of a rate in s⁻¹, as ν exp(−E/kT) with that functional's energy. ν is 4.9 THz, the frequency in a sine-shaped well of the limiting hop's r²SCAN height, length and mass. That leaves out the entropy and the number of equivalent hops, which can add two or more decades, and an error of 0.1 eV is 0.75 decades at 400 °C.", "one pair's passages over the highest saddle": {"100 °C": {"r²SCAN": -0.6, "PBEsol": -0.4, "RPBE": 0.6, "optB86b-vdW": 0.6}, "400 °C": {"r²SCAN": 5.3, "PBEsol": 5.4, "RPBE": 6.0, "optB86b-vdW": 6.0}, "800 °C": {"r²SCAN": 8.1, "PBEsol": 8.1, "RPBE": 8.5, "optB86b-vdW": 8.5}}}, "the lowest form, in r²SCAN": {"form": "The guest is on a site of Si, 0.16 Å from its centre. Empty site: Si (2.4 Å from the guest).", "guest's nearest atoms' distances, Å": {"Mo": [2.64, 2.64, 2.64, 2.64, 2.78], "Si": [2.78, 2.78, 2.78, 2.78, 3.22, 3.22, 3.22, 3.22]}, "guest's Bader charge, e": -0.09, "guest's Bader volume, Å³": 18.6, "guest's moment, μB": 0.0, "relaxation volume, Å³": 6.1, "atoms around the guest (x y z from it, Å)": "Mo 1.69 1.69 -1.12; Mo 1.69 -1.69 -1.12; Mo -1.69 1.69 -1.12; Mo -1.69 -1.69 -1.12; Mo 0.00 0.00 2.78; Si 1.65 1.65 1.51; Si 1.65 -1.65 1.51; Si -1.65 1.65 1.51; Si -1.65 -1.65 1.51; Si 3.22 0.00 0.15; Si 0.00 3.22 0.15; Si 0.00 -3.22 0.15; Si -3.22 0.00 0.15"}, "the highest saddle, in r²SCAN": {"on a hop in which": "an atom of Si moves 2.44 Å", "that atom's nearest atoms' distances, Å": {"Si": [2.35, 2.46, 3.03], "Mo": [2.38, 2.46, 2.68], "Sb": [2.8]}, "guest's nearest atoms' distances, Å": {"Mo": [2.65, 2.65, 2.69, 2.71, 2.75], "Si": [2.68, 2.7, 2.72, 2.76, 2.8, 3.16, 3.26, 3.29]}, "guest's Bader charge, e": -0.07, "guest's Bader volume, Å³": 17.4, "guest's moment, μB": 0.0, "relaxation volume, Å³": 8.5, "atoms around the guest (x y z from it, Å)": "Mo -1.51 1.63 -1.45; Mo 0.13 -0.08 2.65; Si -1.65 -1.66 1.29; Mo -1.50 -1.72 -1.42; Si 1.71 1.62 1.32; Mo 1.72 1.58 -1.39; Si 0.07 -0.05 -2.72; Mo 1.71 -1.66 -1.37; Si 1.74 -1.70 1.30; Si -2.37 1.25 0.83; Si 0.06 3.15 -0.05; Si 0.08 -3.26 -0.07; Si 3.29 -0.04 -0.07"}, "path": {"about": "Energies here are r²SCAN's with the quicker settings, over form A, which is the lowest with the final ones. These hops can be repeated without end, and each round advances the guest by 1.6 Å along [0 1 0] on average.", "forms": {"A": {"energy, eV": 0.0, "form": "The guest is on a site of Si, 0.16 Å from its centre. Empty site: Si (2.4 Å from the guest)."}, "B": {"energy, eV": 0.15, "form": "The guest is on a site of Si, 0.25 Å from its centre. Empty site: Si (2.4 Å from the guest)."}, "C": {"energy, eV": 0.63, "form": "The guest is on a site of Si, 0.08 Å from its centre. Empty site: Si (3.1 Å from the guest)."}}, "hops": [{"from": "B", "to": "C", "in which": "an atom of Si moves 2.44 Å", "top, eV": 0.99}, {"from": "C", "to": "B", "in which": "an atom of Si moves 2.44 Å", "top, eV": 0.99}, {"from": "B", "to": "B", "in which": "the guest moves 2.13 Å", "top, eV": 0.88}]}, "notes_on_the_results": {"doubts": ["In r²SCAN the guest and a vacancy on the Si sites still attract by 0.28 eV when 4.11 Å apart. If that comes from the cell's size, that site's solution, binding and activation energies are off by up to as much."]}, "run_times": ["r²SCAN relaxation of the perfect supercell, in our DFT code (192 atoms): 129 s on 16 vCPUs (AMD EPYC).", "r²SCAN single points at the full cutoff, on the fine mesh with a search for lower electronic states, and on the coarse mesh, in our DFT code, 2 runs (191 to 192 atoms): 674 to 718 s each on 32 vCPUs (AMD EPYC).", "single points in PBEsol, RPBE, optB86b-vdW, in our DFT code, 2 runs (191 to 192 atoms): 216 to 300 s each on 8 vCPUs (AMD EPYC).", "relaxations of a reference crystal or molecule in each functional, in our DFT code, 8 runs (1 to 8 atoms): 5 to 59 s each on 8 vCPUs (AMD EPYC).", "a search for forms and paths with the learned potential PET-OMat-S 1.0, which only proposes structures (191 atoms): 568 s on 8 vCPUs (AMD EPYC).", "a stretch of the search for the lowest path, which is many r²SCAN relaxations and elastic bands, in our DFT code (191 atoms): 108 s on one H100.", "r²SCAN single points at the full cutoff, on the fine mesh with a search for lower electronic states, and on the coarse mesh, in our DFT code, 6 runs (191 to 192 atoms): 49 to 57 s each on one H100.", "single points in PBEsol, RPBE, optB86b-vdW, in our DFT code, 2 runs (191 to 192 atoms): 17 to 37 s each on one H100.", "a search for single sites' forms with the learned potential PET-OMat-S 1.0, which only proposes structures, 2 runs (191 to 192 atoms): 81 to 585 s each on 4 vCPUs (AMD EPYC).", "r²SCAN relaxations of one site, in our DFT code, 2 runs (191 to 192 atoms): 144 to 170 s each on 8 vCPUs (AMD EPYC, AMD EPYC 9755)."]}